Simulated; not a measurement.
{"formula": "Rb3YBi2S6", "space_group": "C2/m", "property": "refractive index and optical absorption", "method": {"name": "r²SCAN with spin–orbit coupling, by independent particles, with the shift that would give HSE06's gap without the coupling, and without excitons, local fields or phonons", "program": "dft", "known_error": "In our tests it missed 15 measured gaps of compounds of Tl, Pb or Bi by 0.4 eV on average, mostly too low, and eight refractive indices were 4% too high."}, "notes": ["Each transition is smeared by 0.1 eV, which limits how well an onset is placed.", "The remaining notes are on the crystal's structure and ground state.", "Without spin–orbit coupling, the gap in r²SCAN+rVV10 of a compound of Pb, Bi or Po can be far wider than the real one, as it is in PbTe and Bi₂Te₃.", "With spin–orbit coupling a gap in r²SCAN+rVV10 is usually too narrow, so it needn't be nearer the real one than the gap without."], "structure": {"cell": {"a": 7.126, "b": 12.341, "c": 7.976, "beta": 107.34}, "sites": [["Rb", "2a", 0, 0, 0], ["Rb", "4g", 0, 0.3304, 0], ["Y", "2d", 0, 0.5, 0.5], ["Bi", "4h", 0, 0.1664, 0.5], ["S", "4i", 0.2411, 0, 0.7001], ["S", "8j", 0.2291, 0.3372, 0.6989]], "relaxed_in": "r²SCAN+rVV10", "starting_structure": "a calculated one from the Alexandria database"}, "values": {"refractive_index_at_long_wavelengths": 2.59, "electronic_permittivity": 6.71, "refractive_index_at_589_nm": 2.96, "refractive_index_at_589_nm_by_polarisation": {"perpendicular to the ab plane": 2.67, "along a": 3.09, "along b": 3.09}, "birefringence_at_long_wavelengths": 0.248, "birefringence_at_589_nm": 0.42, "abbe_number": null, "onset_of_direct_absorption_at_1_per_μm_eV": 2.44, "onset_above_band_gap_eV": 0.27, "onset_of_direct_absorption_at_10_per_μm_eV": 2.58, "direct_absorption_at_589_nm_per_μm": 0, "efficiency_of_an_ideal_solar_cell_0.5_μm_thick_by_direct_absorption_percent": 13.2}, "ground_state": {"method": "r²SCAN+rVV10", "program": "dft", "energy_above_hull_meV_per_atom": 0, "magnetic_order": "none"}, "notes_on_the_results": {"notes": ["Every transition is moved up by 0.33 eV, which without the coupling would make the least direct gap 2.76 eV, as in HSE06. The coupling narrows r²SCAN's least direct gap by 0.58 eV, to 1.84 eV, which the shift makes 2.18 eV. It narrows r²SCAN's band gap by 0.58 eV, and the same change turns the 2.75 eV in HSE06 into 2.17 eV.", "The polarisations' onsets lie close together: their spread, from where one reaches 1 per μm to where all do, is 0.07 eV.", "Up to 9 eV, the mean ε₂, smoothed by 0.1 eV, has 5 peaks, of which the lowest in energy and the most prominent are 5.5 at 2.7 eV, 9.4 at 3.6 eV, 9.2 at 5.1 eV and 5.4 at 7.2 eV.", "The mean index rises by 0.7578 from 656 to 486 nm, for an Abbe number of 2.6, which doesn't count, since the crystal absorbs at or near those wavelengths.", "Sunlight (AM1.5G) offers 11.1 mA/cm² above the band gap of 2.17 eV, of which a film 500 nm thick on a mirror, with no reflection at its front, absorbs 7.7. With only the radiative loss of a perfect absorber with that gap, a film's efficiency would be 13.2%.", "Without the coupling, by the same functional and shift, absorption would reach 1 per μm at 3.20 eV, which is 0.45 eV above its band gap of 2.75 eV; the index at 589 nm would be 2.72; the Abbe number would be 9.0; a film's efficiency would be 2.7%."]}, "run_times": {"this_property": ["r²SCAN single point, 2 runs (12 atoms): 11 s (30 k-points) and 19 s (108 k-points) on 4 vCPUs (Intel Xeon).", "r²SCAN single point with band energies (12 atoms, 30 k-points, bands at 68 k-points): 6 s on 16 vCPUs (AMD EPYC).", "r²SCAN single point with band energies, 2 runs (12 atoms, 30 k-points): 13 s (bands at 32 k-points) and 13 s (bands at 15 k-points) on 4 vCPUs (Intel Xeon).", "HSE06 single point with band energies (12 atoms, 30 k-points, bands at 6 k-points): 13 s on 16 vCPUs (AMD EPYC).", "r²SCAN+SOC single point with band energies (12 atoms, 30 k-points, with a search for the band edges over many further k-points): 13 s on 16 vCPUs (AMD EPYC).", "r²SCAN+SOC single point with independent-particle optics (12 atoms, 36 k-points, 972-point k-mesh for the optics, 234 bands): 4.9 min on 16 vCPUs (AMD EPYC).", "r²SCAN single point with independent-particle optics (12 atoms, 36 k-points, 972-point k-mesh for the optics, 117 bands): 49 s on 16 vCPUs (AMD EPYC).", "r²SCAN single point with independent-particle optics (12 atoms, 60 k-points, 30-point k-mesh for the optics, 117 bands, k·p interpolation between the k-points): 2.1 min on 4 vCPUs (Intel Xeon).", "Together these used 1.9 vCPU-hours."]}}